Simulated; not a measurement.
{"formula": "YPd7Ge2", "space_group": "I4/mmm", "property": "relaxed structure and formation energy", "method": {"name": "r²SCAN", "program": "dft", "known_error": "On alloys and other crystals with few anions or none in our tests, it missed measured formation enthalpies by 0.05 eV per atom and volumes by 1.5% on average. Its competing phases and elements may have used any of our builds. Put on one zero, their energies agreed within 0.13 meV per atom in nine of ten, but about one magnetic run in fifty ended in another state."}, "notes": ["A learned potential took the relaxation's first steps, and DFT finished it. No distortion of lower symmetry was looked for, except any that an order of spins or orbitals brings, so the crystal may be unstable against one.", "The hull is built from a list of measured and predicted phases of these elements, in the same method. Most of those were relaxed by a learned potential and then loosely by DFT, which in a few left the potential's cell as it was.", "In our tests the cohesive energies of 22 transition metals missed by 0.4 eV per atom on average, and a compound carries its elements' errors in proportion.", "The states at the Fermi level are averaged over about 0.1 eV.", "A label such as Pd1 counts that element's sites, in the structure's order.", "The formation energy is relative to hcp Y (ferromagnetic in r²SCAN, unlike the real metal; the moments lower that metal by about 40 meV per Y atom), fcc Pd (ferromagnetic in r²SCAN, unlike the real metal; the moments lower that metal by about 10 meV per Pd atom) and diamond Ge.", "Our list of phases has no other structure of this formula, so none was compared."], "values": {"formation_energy_eV_per_atom": -0.653, "energy_above_hull_meV_per_atom": 31, "cohesive_energy_eV_per_atom": 4.71, "band_gap_eV": 0.0, "states_at_fermi_level_per_eV_per_atom": 0.27, "unenhanced_sommerfeld_coefficient_mJ_per_K2_per_mol_of_atoms": 0.63, "density_g_per_cm3": 9.73, "volume_Å3_per_atom": 16.72, "magnetic_order": "none", "dimensions_of_bonding": 3, "is_polar": false, "nearest_neighbours_Å": {"Pd–Ge": 2.48, "Y–Pd": 2.87}, "neighbours": {"Y": "12 Pd (4 at 2.87 and 8 at 2.93 Å) [cuboctahedron]", "Pd1": "4 Y at 2.87 Å and 8 Pd at 2.93 Å [cuboctahedron]", "Pd2": "4 Ge at 2.54 Å and 6 Pd (4 at 2.87 and 2 at 2.96 Å)", "Pd3": "2 Ge at 2.48 Å (110° apart), 7 Pd (4 at 2.87, 2 at 2.93 and 1 at 2.96 Å) and 2 Y at 2.93 Å", "Ge": "8 Pd (4 at 2.48 and 4 at 2.54 Å) [cube]"}, "lowest_mixture_of_other_formulas": [{"formula": "YPd5Ge", "space_group": "P4/mmm", "share_of_atoms": 0.7, "formation_energy_eV_per_atom": -0.753, "structure_is_from": "Alexandria"}, {"formula": "Pd2Ge", "space_group": "P-62m", "share_of_atoms": 0.3, "formation_energy_eV_per_atom": -0.522, "structure_is_from": "the Materials Project"}], "energy_above_that_mixture_meV_per_atom": 31}, "structure": {"cell": {"a": 4.057, "c": 20.315}, "sites": [["Y", "2a", 0, 0, 0], ["Pd", "2b", 0, 0, 0.5], ["Pd", "4d", 0, 0.5, 0.25], ["Pd", "8g", 0, 0.5, 0.1043], ["Ge", "4e", 0, 0, 0.3253]], "relaxed_in": "r²SCAN", "before_relaxation": {"source": "a calculated one from the Alexandria database", "space_group": "I4/mmm", "cell": {"a": 4.099, "c": 20.448}, "sites": [["Y", "2a", 0, 0, 0], ["Pd", "2b", 0, 0, 0.5], ["Pd", "4d", 0, 0.5, 0.25], ["Pd", "8g", 0, 0.5, 0.1043], ["Ge", "4e", 0, 0, 0.3253]]}}, "notes_on_the_results": {"notes": ["The relaxed crystal is itself among the listed phases, one from Alexandria.", "No lower state came from starting with parallel spins."]}, "run_times": {"relaxation_and_ground_state": ["The learned potential PET-MAD, first guess at the structure, which DFT may not use (10 atoms): 18 s on 4 vCPUs (AMD EPYC).", "r²SCAN single point, 5 runs (10 atoms): from 8 s (243 k-points, light settings) to 17 s (576 k-points) on 4 vCPUs (AMD EPYC), summing to 59 s.", "r²SCAN relaxation, 2 runs (10 atoms): 9 s (243 k-points, 5 steps) and 11 s (576 k-points, 4 steps) on 16 vCPUs (AMD EPYC).", "r²SCAN single point with band energies (10 atoms, 256 k-points, bands at 157 k-points): 10 s on 16 vCPUs (AMD EPYC).", "Together these used 13 vCPU-minutes."]}}